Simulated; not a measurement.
{"formula": "Tl3Se2S", "space_group": "Immm", "property": "relaxed structure and formation energy", "method": {"name": "r²SCAN+rVV10", "program": "our DFT code"}, "notes": ["DFT took every step of the relaxation. No distortion of lower symmetry was looked for, except any that an order of spins or orbitals brings, so the crystal may be unstable against one.", "The values with spin–orbit coupling rest on a further run, with no atom moved. All the others leave it out. In our tests on six compounds, our DFT code and VASP differed by 0.01 eV per atom on average in the coupling's effect on the formation energy.", "The hull is built from a list of measured and predicted phases of these elements, in the same method. Most of those were relaxed by a learned potential and then loosely by DFT, which in a few left the potential's cell as it was.", "Without spin–orbit coupling, which lowers free atoms of Tl, Pb, Bi and Po, the cohesive energy is too high.", "The states at the Fermi level are averaged over about 0.1 eV.", "A label such as Tl1 counts that element's sites, in the structure's order.", "The formation energy is relative to hcp Tl, trigonal Se and orthorhombic S₈."], "values": {"formation_energy_eV_per_atom": -0.327, "energy_above_hull_meV_per_atom": 30, "cohesive_energy_eV_per_atom": 2.92, "band_gap_eV": 0.0, "states_at_fermi_level_per_eV_per_atom": 0.38, "unenhanced_sommerfeld_coefficient_mJ_per_K2_per_mol_of_atoms": 0.89, "density_g_per_cm3": 8.6, "volume_Å3_per_atom": 25.84, "magnetic_order": "none", "formation_energy_with_spin_orbit_eV_per_atom": -0.284, "band_gap_with_spin_orbit_eV": 0.0, "states_at_fermi_level_with_spin_orbit_per_eV_per_atom": 0.38, "dimensions_of_bonding": 3, "is_polar": false, "nearest_neighbours_Å": {"Tl–S": 2.85, "Tl–Se": 2.88}, "neighbours": {"Tl1": "4 Se at 2.88 Å and 2 S at 3.06 Å", "Tl2": "2 S at 2.85 Å and 4 Se (2 at 2.99 and 2 at 3.06 Å) [TlS₂Se₄ octahedron]", "Se": "6 Tl (2 at 2.88, 2 at 2.99 and 2 at 3.06 Å)", "S": "6 Tl (4 at 2.85 and 2 at 3.06 Å)"}, "shortest_distances_of_other_pairs_Å": {"Tl–Tl": 3.94}, "lowest_mixture_of_other_formulas": [{"formula": "TlSe", "space_group": "I4/mcm", "share_of_atoms": 0.667, "formation_energy_eV_per_atom": -0.371, "structure_is_from": "the Materials Project"}, {"formula": "TlS", "space_group": "I4/mcm", "share_of_atoms": 0.333, "formation_energy_eV_per_atom": -0.329, "structure_is_from": "the Materials Project"}], "energy_above_that_mixture_meV_per_atom": 30}, "structure": {"cell": {"a": 4.102, "b": 6.126, "c": 12.341}, "sites": [["Tl", "2a", 0, 0, 0], ["Tl", "4i", 0, 0, 0.3402], ["Se", "4j", 0.5, 0, 0.1643], ["S", "2d", 0.5, 0, 0.5]], "relaxed_in": "r²SCAN+rVV10", "before_relaxation": {"source": "a calculated one from the Alexandria database", "space_group": "C2/c", "cell": {"a": 13.2, "b": 6.445, "c": 8.248, "beta": 108.33}, "sites": [["Tl", "4e", 0, 0.0478, 0.25], ["Tl", "8f", 0.1618, 0.4977, 0.0807], ["Se", "8f", 0.1577, 0.0006, 0.579], ["S", "4e", 0, 0.4848, 0.25]]}}, "notes_on_the_results": {"notes": ["The crystal's relaxation began in space group C2/c with 12 atoms in the primitive cell, and ended within 0.03 Å of the higher symmetry of space group Immm.", "Through its 4 Se and 2 S, each Tl shares edges with 12 Tl, and corners with 6 Tl (Tl–Se/S–Tl 178 to 180°).", "Another structure of this formula, one from Alexandria in space group C2/m, lies 1 meV per atom above the crystal, which counts as a tie, and has nearly the same volume.", "No moments survive from a start with parallel spins."], "on_the_method": {"known_error": "On compounds with a large volume per atom in our tests, it missed measured formation enthalpies by 0.06 eV per atom and volumes by 1.7% on average. Its competing phases and elements may have used any of our builds. Put on one zero, their energies agreed within 0.13 meV per atom in nine of ten, but about one magnetic run in fifty ended in another state."}}, "run_times": {"relaxation_and_ground_state": ["The learned potential PET-MAD, first guess at the structure, which DFT may not use (12 atoms): 11 s on 4 vCPUs (AMD EPYC).", "Our DFT code, r²SCAN+rVV10 single point, 6 runs: from 9 s (6 atoms, 192 k-points, light settings) to 28 s (12 atoms, 30 k-points, spin-polarised) on 4 vCPUs (Intel Xeon), summing to 1.8 min.", "Our DFT code, r²SCAN+rVV10 single point, 4 runs (12 atoms, 120 k-points, light settings): from 4 s to 11 s (spin-polarised) on 16 vCPUs, summing to 31 s.", "Our DFT code, r²SCAN+rVV10 relaxation, 9 runs: from 7 s (6 atoms, 243 k-points, 4 steps) to 38 s (12 atoms, 288 k-points, 7 steps) on 16 vCPUs, summing to 3.3 min.", "Our DFT code, r²SCAN+rVV10 single point with band energies (6 atoms, 320 k-points, bands at 249 k-points): 10 s on 16 vCPUs (Intel Xeon).", "Our DFT code, r²SCAN+rVV10 single point with density of states (6 atoms, 135 k-points, 1,080-point k-mesh for the density of states): 7 s on 16 vCPUs (AMD EPYC).", "Our DFT code, r²SCAN+rVV10+SOC single point with density of states (6 atoms, 135 k-points, 1,080-point k-mesh for the density of states): 17 s on 16 vCPUs (Intel Xeon).", "Together these used 79 vCPU-minutes."]}}